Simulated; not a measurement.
{"formula": "Ba2CoB6O12", "space_group": "R-3", "property": "vacancy", "of": {"defect": "B vacancy", "charge": 0}, "method": {"name": "r²SCAN+U (U = 2.3 eV on Co) supercell, relaxed in a fixed cell", "program": "dft", "known_error": ""}, "notes": ["It is in a ferromagnetic supercell of 126 atoms that repeats every 11.8 Å.", "In the compound the chemical potential of B is at most its element's, and wherever it is lower, the vacancy costs less by as much.", "Only the neutral defect was calculated, though in a crystal with a gap a charged one may cost less.", "The remaining notes are on the crystal's structure and ground state.", "In our tests on oxides, the gap in r²SCAN with a U missed measured ones by 0.5 eV on average, and was about as often too wide as too narrow.", "r²SCAN+U can choose the wrong magnetic order, or give one to a crystal that really has none."], "caution": "The crystal's structure or ground state is in some doubt; see the notes after the results.", "structure": {"cell": {"a": 7.083, "c": 16.632}, "sites": [["Ba", "6c", 0, 0, 0.2105], ["Co", "3a", 0, 0, 0], ["B", "18f", 0.0551, 0.2238, 0.5888], ["O", "18f", 0.0031, 0.7644, 0.0802], ["O", "18f", 0.0522, 0.2149, 0.4107]], "relaxed_in": "r²SCAN+U (U = 2.3 eV on Co)", "starting_structure": "a measured one from the Crystallography Open Database"}, "values": {"formation_energy_with_its_atom_put_in_its_element_eV": 8.67, "element_as": "α-rhombohedral B (space group R-3m)", "change_of_net_moment_muB": 1.0}, "ground_state": {"method": "r²SCAN+U", "program": "dft", "energy_above_hull_meV_per_atom": 6, "magnetic_order": "ferromagnetic", "kind_of_order_is_decided_in_this_method": false}, "notes_on_the_results": {"notes": ["A magnetic order or a slight distortion makes its B atoms unlike, and this is the cheapest that was calculated.", "Relaxing moves the nearest atoms: 3 O by between 0.09 Å inwards and 0.37 Å outwards. The distances that shorten by 0.4 Å or more, to under 3.6 Å, are 1 Co–O from 2.15 to 1.73 Å, 2 Ba–O from 3.60 to 2.99 Å, 1 O–O from 2.38 to 1.48 Å, 2 B–O from 2.80 to 2.32 Å and 2 O–O from 4.13 to 3.58 Å.", "The crystal's gap in r²SCAN+U is 3.89 eV, and the vacancy leaves 2.0 empty states in it, about 2.4 eV above the valence band, and 1.0 empty states in it, about 3.4 eV above the valence band. Further empty levels lie down to about 0.1 eV under the conduction band.", "If B's charge in the crystal is +3, as was assumed, its vacancy leaves three holes. A U can hold them on single atoms, so relaxations were started with them on chosen atoms, and with none chosen. In the lowest, they go partly to 1 Co at 3.0 Å from the empty site. The moment within that atom's sphere is 2.7 μB, against 2.7 in the crystal. Of the three starts, two ended in that state. The start with none chosen ended with them on no single atom with a U, 0.48 eV higher, and with a net moment of 17.0 μB in the cell against the lowest's 19.0. No start put a lone hole on a single anion. Other placements may be lower.", "A learned potential (PET-OMat) gave DFT its first guesses. It also pushed the atoms around this vacancy to look for other minima, and the lowest that it reached in that way led DFT to the form that counts. Such a search can miss a still lower one. Four further starting structures for DFT, on one of the sites, had a new bond between two of the vacancy's anions, or one anion moved into the empty site. Those gave no clearly lower form. Also relaxed: another B from a pushed guess, 0.25 eV higher (its largest move is O's 1.28 Å, its shortest new contact is O–O at 1.48 Å and its highest filled level lies about 0.3 eV above the valence band); a third B from a pushed guess, 0.27 eV higher (its largest move is O's 1.28 Å, its shortest new contact is O–O at 1.48 Å and its highest filled level lies about 0.3 eV above the valence band); B from its first guess, 0.58 eV higher (its largest move is O's 0.60 Å and its shortest new contact is Co–O at 1.62 Å); a third B from its first guess, 0.61 eV higher; B from a starting structure with bonded anions, 0.63 eV higher; another B from its first guess, 0.79 eV higher.", "The remaining notes are on the crystal's structure and ground state.", "The magnetic order is undecided, since the lowest states are too close to rank with confidence."]}, "run_times": {"this_property": ["The learned potential PET-OMat, relaxations of a supercell with a vacancy (125 atoms, 3 defect positions): 3.1 min on 16 vCPUs (Intel Xeon).", "r²SCAN+U relaxation in a fixed cell, 31 runs (8 k-points, spin-polarised): from 4.5 min (125 atoms, 8 steps) to 32 min (125 atoms, 14 steps) on 16 vCPUs, summing to 5.6 h.", "r²SCAN+U single point, 3 runs (spin-polarised): from 18 s (21 atoms, 108 k-points) to 3.9 min (125 atoms, 18 k-points) on 16 vCPUs (Intel Xeon), summing to 4.6 min.", "Together these used 92 vCPU-hours.", "Its runs, timed or not, include those on the perfect crystal, but not any shared ones behind its element's energy."]}}